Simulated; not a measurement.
{"material": "amorphous SiO₂/largely crystalline HfO₂ with an oxide layer of 50% Ce and 50% Li", "family": "dipole layers between amorphous silica and largely crystalline hafnia", "design": {"dopant": "Li", "codopant": "Ce", "share": 50}, "added_cations_1e14_per_cm2": {"Ce": 3.63, "Li": 3.63}, "method": "Learned potentials made this structure. NEP89 quenched the two films, and PET-MAD relaxed them, and then, with every mass set to 25 u, melted the middle of the stack at 5000 K, held it at 3200 K for 4.5 ps, cooled it to 1400 K in 9 ps and then to 100 K, and relaxed it. r²SCAN at 500 eV (PAW, Γ point, dipole correction) then relaxed it for up to 12 steps, towards 0.12 eV/Å. Atoms tagged 0 stayed where the potentials put them, and those tagged 2 moved as one body. The undoped stacks' and crystalline oxides' values were calculated beforehand in the DFT code, with the same PAW files. A threshold shift is the vacuum step of a blank, which is the same stack with a layer of HfO₂, less this stack's.", "check_against_measurements": "This method missed its check: for six elements, differences between mean shifts were 0.32 V off, where 0.25 was allowed and predicting no change gives 0.44. That supports a large change's direction, and not its size. The other quantities are unchecked. No measured shift was compared for Ce. No measured shift was compared for Li.", "limits": "There is no silicon channel, gate metal or fixed charge, and the layer was put at the interface by hand. The potentials have no explicit long-range electrostatics. PET-MAD's energies favour large dipoles more than r²SCAN's do, so it probably exaggerates differences between layers. The slab's free faces can set its gap. The melt's height is fixed by an assumed volume for each oxide, which the added thickness mostly repeats.", "note": "This is one small glass. Its step scatters from glass to glass by 0.6 to 1.2 V, depending on the layer, so only the mean of many is a prediction. A state's shares are as the DFT code divides it among the atoms, and another division would give other shares.", "zero_of_the_shifts": "The blank only adds HfO₂ to HfO₂, which should shift nothing, yet its vacuum step lies 0.26 ± 0.05 V from that of the stack with no layer, for an unknown cause. So the zero of these shifts is unsure by about that much, and those from the blank were mostly more negative than the measured ones.", "threshold_shift_of_all_cells_V": {"mean": -0.729, "standard_error": 0.064, "cells": 121, "mean_from_the_stack_with_no_layer": -0.467}, "r2SCAN": {"vacuum_step_hafnia_less_silica_eV": -0.968, "slab_gap_eV": 0.911, "highest_filled_state_shares": {"Si": 0.05, "O": 0.94, "Hf": 0.0, "Li": 0.02, "Ce": 0.0}, "lowest_empty_state_shares": {"Si": 0.0, "O": 0.03, "Hf": 0.0, "Li": 0.0, "Ce": 0.97}, "threshold_shift_V": 0.116, "largest_force_left_eV_per_angstrom": 0.07, "dopants": {"Ce": {"effective_coordination_number": 5.32, "oxygen_bond_angstrom": 2.226, "share_of_its_oxygens_on_Si": 0.33, "share_of_its_oxygens_on_Hf": 0.76}, "Li": {"effective_coordination_number": 3.04, "oxygen_bond_angstrom": 1.97, "share_of_its_oxygens_on_Si": 0.46, "share_of_its_oxygens_on_Hf": 0.62}}, "Si_O_Si_bridges": 43, "oxygens_on_one_Si": 10, "O_O_bonds": 0}, "structure_from_the_learned_potentials": {"cell_angstrom": [10.5, 10.5, 29.0], "elements": "Si O Si O O O O O O Si O O O O Si Si O Si O Si O O O O Si O Si Si O O Si O O Si Si Si O O O Si O Si O O O Si Si Si Si O O O O O O O O O O O Si Si O O Si O O Si O O O O O O O Hf Hf O O Hf O O O Hf O O Hf O Hf O O Hf O Hf O O Hf Hf O O Hf O O Hf O O O O Hf Hf Hf O O O O O Hf O Hf O O O O O O O O Hf Hf O O O Hf Hf Hf O O O O O O Hf Hf O O Li Ce O O Li O Li Ce O O Ce Ce O Li O O O", "tags": "000101000011010100011110011110011111011001010010000110010001110111100011112121111121212121212111112212112121222211122122222112111221221212221222111111111111111111", "positions_angstrom": [[9.522, 5.212, 6.708], [1.116, 10.161, 7.918], [8.882, 2.516, 6.701], [2.588, 9.22, 12.164], [2.77, 6.05, 5.875], [8.369, 2.582, 12.643], [8.828, 3.955, 5.924], [6.67, 3.954, 9.274], [2.35, 8.626, 5.993], [1.227, 9.735, 6.328], [0.066, 8.983, 12.824], [8.917, 4.936, 12.916], [7.623, 1.512, 6.434], [4.195, 8.334, 10.308], [9.323, 7.994, 6.647], [3.408, 4.481, 9.427], [2.025, 3.406, 5.613], [4.542, 7.228, 9.158], [2.175, 1.933, 7.663], [1.574, 9.253, 13.456], [8.269, 0.947, 10.787], [1.115, 1.901, 10.03], [2.808, 2.695, 12.265], [5.944, 7.46, 8.339], [6.15, 8.318, 6.959], [5.928, 2.449, 14.972], [9.944, 7.528, 12.425], [10.487, 8.166, 9.652], [2.766, 0.06, 9.752], [8.635, 5.38, 8.075], [1.447, 2.0, 6.206], [7.269, 9.021, 10.604], [6.085, 2.316, 11.248], [6.708, 0.985, 14.739], [9.29, 3.72, 11.978], [1.657, 2.991, 11.159], [1.71, 0.561, 5.485], [4.234, 3.125, 9.703], [4.802, 7.77, 15.419], [3.375, 7.465, 6.443], [9.518, 6.581, 5.865], [7.359, 1.549, 11.938], [7.717, 8.217, 6.54], [4.358, 5.749, 9.799], [3.365, 7.484, 8.069], [2.111, 4.739, 6.589], [2.776, 9.124, 10.531], [8.258, 4.146, 9.05], [6.875, 0.624, 7.6], [3.033, 4.495, 7.884], [9.944, 7.774, 8.153], [6.777, 0.606, 13.103], [0.368, 3.409, 12.094], [5.924, 9.937, 7.052], [8.842, 2.826, 8.299], [9.875, 9.602, 10.042], [4.935, 7.755, 5.988], [0.576, 4.932, 7.087], [10.242, 9.147, 5.959], [1.586, 8.224, 9.886], [8.294, 10.02, 9.998], [5.766, 2.679, 9.685], [5.98, 1.523, 8.592], [10.038, 7.13, 10.853], [8.001, 6.049, 13.552], [8.959, 4.175, 10.48], [8.306, 7.473, 12.785], [1.67, 0.915, 8.816], [10.326, 1.927, 6.329], [8.086, 10.448, 8.445], [2.094, 4.358, 10.353], [1.867, 8.158, 14.701], [8.27, 5.948, 19.923], [0.904, 8.555, 19.177], [1.381, 4.497, 23.51], [2.908, 1.249, 18.699], [8.386, 5.942, 21.98], [0.186, 3.576, 18.262], [8.219, 0.917, 15.309], [8.487, 9.668, 17.696], [1.366, 5.544, 15.785], [3.047, 7.162, 17.451], [6.629, 2.107, 21.504], [10.387, 7.131, 15.627], [1.374, 2.054, 23.447], [3.181, 5.56, 13.62], [3.13, 3.35, 23.086], [9.626, 0.833, 17.716], [6.631, 3.356, 23.091], [1.539, 6.118, 19.827], [4.884, 9.748, 23.507], [6.655, 7.485, 19.282], [10.128, 7.349, 21.489], [2.792, 7.941, 19.254], [6.777, 0.234, 17.823], [1.253, 1.113, 19.839], [9.98, 2.047, 19.315], [4.668, 3.038, 16.603], [6.634, 10.076, 21.693], [8.387, 9.754, 23.504], [6.802, 4.558, 19.459], [3.134, 4.82, 21.695], [6.866, 8.282, 17.25], [6.653, 1.512, 19.316], [10.13, 10.076, 21.683], [3.194, 3.106, 15.133], [3.129, 2.099, 21.499], [9.993, 6.569, 17.441], [4.884, 0.691, 21.985], [10.134, 8.603, 23.073], [1.382, 0.688, 21.972], [10.123, 2.103, 21.493], [1.585, 1.53, 17.056], [0.367, 2.869, 15.156], [0.148, 6.584, 13.526], [8.382, 2.061, 23.456], [4.884, 5.939, 21.983], [6.448, 5.674, 13.698], [3.135, 8.602, 23.077], [6.644, 7.355, 21.498], [3.138, 7.348, 21.494], [3.136, 10.072, 21.686], [4.878, 4.5, 23.515], [4.792, 0.988, 19.84], [3.011, 9.809, 18.349], [1.383, 7.306, 23.442], [4.281, 1.175, 17.089], [1.42, 3.574, 16.738], [10.223, 7.027, 19.326], [8.394, 7.311, 23.455], [6.633, 4.827, 21.701], [5.782, 10.285, 15.269], [8.382, 0.695, 21.978], [1.383, 5.934, 21.976], [3.123, 6.625, 15.504], [4.877, 2.057, 23.46], [9.723, 9.009, 16.146], [4.889, 7.307, 23.453], [8.383, 4.505, 23.511], [10.133, 4.821, 21.69], [4.946, 8.415, 19.189], [6.639, 8.604, 23.083], [10.129, 3.351, 23.082], [1.385, 9.748, 23.497], [5.139, 5.746, 19.918], [2.198, 1.929, 13.918], [10.42, 0.878, 15.622], [8.398, 0.631, 19.901], [3.13, 3.431, 18.01], [1.109, 4.966, 13.739], [4.659, 5.088, 15.876], [6.87, 8.81, 12.288], [6.4, 6.487, 15.959], [6.749, 5.844, 17.949], [8.527, 6.34, 15.095], [4.878, 9.55, 17.033], [4.392, 4.006, 13.511], [1.501, 0.212, 14.121], [3.119, 4.752, 19.541], [8.509, 8.424, 19.237], [5.922, 3.159, 18.258], [8.152, 3.094, 19.491]]}, "structure_after_r2SCAN": {"cell_angstrom": [10.5, 10.5, 29.0], "elements": "Si O Si O O O O O O Si O O O O Si Si O Si O Si O O O O Si O Si Si O O Si O O Si Si Si O O O Si O Si O O O Si Si Si Si O O O O O O O O O O O Si Si O O Si O O Si O O O O O O O Hf Hf O O Hf O O O Hf O O Hf O Hf O O Hf O Hf O O Hf Hf O O Hf O O Hf O O O O Hf Hf Hf O O O O O Hf O Hf O O O O O O O O Hf Hf O O O Hf Hf Hf O O O O O O Hf Hf O O Li Ce O O Li O Li Ce O O Ce Ce O Li O O O", "tags": "000101000011010100011110011110011111011001010010000110010001110111100011112121111121212121212111112212112121222211122122222112111221221212221222111111111111111111", "positions_angstrom": [[9.522, 5.212, 6.708], [1.116, 10.161, 7.918], [8.882, 2.516, 6.701], [2.485, 9.159, 12.154], [2.77, 6.05, 5.875], [8.366, 2.478, 12.644], [8.828, 3.955, 5.924], [6.67, 3.954, 9.274], [2.35, 8.626, 5.993], [1.227, 9.735, 6.328], [-0.089, 8.94, 12.778], [8.706, 4.857, 12.912], [7.623, 1.512, 6.434], [4.172, 8.334, 10.309], [9.323, 7.994, 6.647], [3.393, 4.485, 9.427], [2.025, 3.406, 5.613], [4.542, 7.228, 9.158], [2.175, 1.933, 7.663], [1.425, 9.203, 13.407], [8.23, 0.92, 10.763], [1.047, 1.909, 9.99], [2.708, 2.615, 12.198], [5.944, 7.46, 8.339], [6.15, 8.318, 6.959], [5.644, 2.367, 14.818], [9.798, 7.487, 12.355], [10.469, 8.156, 9.645], [2.734, 0.06, 9.782], [8.635, 5.38, 8.075], [1.447, 2.0, 6.206], [7.244, 8.993, 10.553], [6.073, 2.331, 11.233], [6.442, 0.903, 14.625], [9.214, 3.68, 11.99], [1.569, 2.998, 11.112], [1.71, 0.561, 5.485], [4.223, 3.133, 9.709], [4.52, 7.694, 15.349], [3.375, 7.465, 6.443], [9.518, 6.581, 5.865], [7.315, 1.508, 11.907], [7.717, 8.217, 6.54], [4.342, 5.751, 9.803], [3.365, 7.484, 8.069], [2.111, 4.739, 6.589], [2.736, 9.101, 10.53], [8.258, 4.146, 9.05], [6.875, 0.624, 7.6], [3.033, 4.495, 7.884], [9.944, 7.774, 8.153], [6.648, 0.531, 12.995], [0.313, 3.441, 12.093], [5.924, 9.937, 7.052], [8.842, 2.826, 8.299], [9.865, 9.592, 10.048], [4.935, 7.755, 5.988], [0.576, 4.932, 7.087], [10.242, 9.147, 5.959], [1.566, 8.195, 9.862], [8.282, 9.995, 9.982], [5.757, 2.688, 9.67], [5.98, 1.523, 8.592], [9.982, 7.093, 10.796], [7.801, 6.036, 13.433], [8.942, 4.151, 10.487], [8.149, 7.428, 12.64], [1.67, 0.915, 8.816], [10.326, 1.927, 6.329], [8.086, 10.448, 8.445], [2.068, 4.361, 10.345], [1.67, 8.096, 14.642], [7.967, 5.791, 19.751], [0.599, 8.42, 19.003], [1.067, 4.311, 23.342], [2.6, 1.126, 18.569], [8.072, 5.756, 21.812], [-0.112, 3.489, 18.153], [7.922, 0.86, 15.253], [8.221, 9.6, 17.658], [1.118, 5.443, 15.667], [2.751, 6.989, 17.347], [6.315, 1.92, 21.336], [10.15, 7.09, 15.545], [1.06, 1.868, 23.28], [2.956, 5.479, 13.505], [2.816, 3.163, 22.919], [9.357, 0.758, 17.576], [6.317, 3.17, 22.923], [1.232, 5.974, 19.666], [4.57, 9.562, 23.339], [6.366, 7.35, 19.136], [9.814, 7.163, 21.321], [2.494, 7.81, 19.117], [6.493, 0.139, 17.652], [0.941, 0.968, 19.675], [9.679, 1.944, 19.173], [4.362, 2.956, 16.498], [6.32, 9.89, 21.526], [8.073, 9.568, 23.337], [6.498, 4.429, 19.294], [2.82, 4.634, 21.527], [6.607, 8.188, 17.138], [6.347, 1.383, 19.166], [9.816, 9.889, 21.515], [2.927, 3.065, 14.998], [2.815, 1.913, 21.331], [9.699, 6.42, 17.292], [4.57, 0.505, 21.817], [9.82, 8.417, 22.905], [1.068, 0.502, 21.804], [9.808, 1.917, 21.325], [1.305, 1.45, 16.926], [0.092, 2.781, 15.034], [-0.044, 6.522, 13.456], [8.068, 1.875, 23.288], [4.57, 5.753, 21.816], [6.24, 5.675, 13.556], [2.821, 8.416, 22.909], [6.33, 7.168, 21.33], [2.823, 7.162, 21.326], [2.822, 9.886, 21.518], [4.564, 4.314, 23.347], [4.488, 0.827, 19.659], [2.717, 9.686, 18.19], [1.069, 7.12, 23.274], [3.976, 1.089, 16.931], [1.104, 3.495, 16.625], [9.928, 6.884, 19.18], [8.079, 7.124, 23.287], [6.319, 4.641, 21.533], [5.492, 10.2, 15.092], [8.068, 0.509, 21.81], [1.069, 5.748, 21.808], [2.874, 6.505, 15.397], [4.563, 1.871, 23.293], [9.474, 8.95, 16.085], [4.575, 7.121, 23.285], [8.069, 4.318, 23.344], [9.818, 4.635, 21.523], [4.647, 8.269, 19.04], [6.325, 8.418, 22.915], [9.815, 3.164, 22.915], [1.071, 9.562, 23.33], [4.82, 5.575, 19.747], [1.917, 1.91, 13.846], [10.154, 0.77, 15.502], [8.094, 0.444, 19.7], [2.845, 3.352, 17.865], [0.91, 4.905, 13.675], [4.434, 5.001, 15.72], [6.721, 8.868, 12.216], [6.163, 6.447, 15.819], [6.44, 5.725, 17.786], [8.28, 6.382, 14.974], [4.599, 9.482, 16.908], [4.176, 3.917, 13.419], [1.339, 0.161, 14.066], [2.821, 4.676, 19.365], [8.219, 8.273, 19.137], [5.643, 3.02, 18.103], [7.843, 2.943, 19.371]]}, "run_times": ["melt and quench of 2 cells with the learned potential PET-MAD, 64 runs (162 atoms): 2,129 to 5,358 s each on 4 vCPUs (AMD EPYC, Intel Xeon).", "r²SCAN relaxation, 128 runs (162 atoms): 332 to 5,263 s each on 16 vCPUs (AMD EPYC, Intel Xeon).", "HSE06 single point, 4 runs (162 atoms): 456 to 1,578 s each on 16 vCPUs (AMD EPYC, Intel Xeon)."]}